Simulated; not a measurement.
{"formula": "K2SnBr6", "space_group": "P4/mnc", "property": "surface energy and band edges", "of": {"face": "(2 0 1)", "termination": "half a plane of Br, with half a plane of Br at 0.71 Å, half a plane of K2Br2 at 1.23 Å, half a plane of Br at 1.72 Å, Sn at 2.07 Å, half a plane of Br at 2.42 Å and K2Br2 at 2.93 Å beneath it as cut"}, "method": {"name": "r²SCAN+rVV10 on a slab, with HSE06 for the band edges that are marked so", "program": "dft", "known_error": "In our tests on ten faces, ionisation energies were on average 0.4 eV off in HSE06 and 0.8 in r²SCAN, and up to 1.1 and 1.7 too low (MgO), and seven faces' affinities 0.3 and 0.4 eV off on average, and up to 0.9 and 1.2; the surface energy is untested."}, "notes": ["The band edges are the crystal's own, and leave out the face's states in the gap.", "The cut isn't flat, but goes round some atoms.", "The cut breaks 14.4 K–Br (3.41 to 4.12 Å) bonds per nm², for the two new faces together.", "The slab is bare and stoichiometric. A learned potential (PET-OMat) chose its cut and starting positions, from which r²SCAN+rVV10 relaxed it, with its middle held. A reconstruction may have been missed.", "The values leave out spin–orbit coupling.", "The remaining notes are on the crystal's structure and ground state.", "The gap of a halide in r²SCAN+rVV10 is typically 25 to 35% too narrow, by our tests."], "values": {"surface_energy_J_per_m2": 0.17, "ionisation_energy_eV": 7.04, "electron_affinity_eV": 5.09, "ionisation_energy_hse06_eV": 7.52, "electron_affinity_hse06_eV": 4.89, "gap_at_face_eV": 1.69, "filled_surface_states_above_valence_top_eV": 0.27, "tensile_surface_stress_averaged_over_directions_N_per_m": 0.0, "outer_atoms_move_out_from_slab_middle_A": {"Br": -0.12}}, "structure": {"cell": {"a": 7.227, "c": 10.944}, "sites": [["K", "4d", 0, 0.5, 0.25], ["Sn", "2a", 0, 0, 0], ["Br", "4e", 0, 0, 0.2406], ["Br", "8h", 0.1988, 0.3016, 0]], "relaxed_in": "r²SCAN+rVV10", "starting_structure": "a calculated one from the Open Quantum Materials Database", "slab": {"atoms": 90, "thickness_A": 17.2, "surface_cell": {"a": 7.23, "b": 23.05, "gamma": 90.0}}}, "ground_state": {"method": "r²SCAN+rVV10", "program": "dft", "energy_above_hull_meV_per_atom": 0, "magnetic_order": "none"}, "run_times": {"this_property": ["The learned potential PET-OMat, first guess at the structure, which DFT may not use (18 atoms): 8 s on 4 vCPUs (AMD EPYC).", "The learned potential PET-OMat, screening and relaxations of candidate slabs, 3 runs (at most 128 atoms): from 75 s (1 face) to 6.7 min (12 faces) on 16 vCPUs, summing to 9.4 min.", "r²SCAN+rVV10 relaxation in a fixed cell, 6 runs (cell with vacuum): from 36 s (54 atoms, 6 k-points, 6 steps) to 82 s (90 atoms, 3 k-points, 6 steps) on 16 vCPUs (AMD EPYC), summing to 5.2 min.", "r²SCAN+rVV10 single point, 7 runs (cell with vacuum): from 15 s (36 atoms, 6 k-points) to 49 s (90 atoms, 3 k-points) on 16 vCPUs (AMD EPYC), summing to 3.2 min.", "r²SCAN+rVV10 single point, 5 runs: from 11 s (18 atoms, 21 k-points) to 43 s (36 atoms, 4 k-points, cell with vacuum) on 4 vCPUs (AMD EPYC), summing to 1.8 min.", "r²SCAN+rVV10 single point with band energies, 3 runs (cell with vacuum): from 38 s (54 atoms, 6 k-points, bands at 14 k-points) to 2.0 min (90 atoms, 3 k-points, bands at 10 k-points) on 16 vCPUs (AMD EPYC), summing to 3.6 min.", "r²SCAN+rVV10 single point with band energies, 2 runs (18 atoms, bands at 1 k-point): 11 s (18 k-points) and 14 s (32 k-points) on 4 vCPUs (AMD EPYC).", "HSE06 single point with band energies (18 atoms, 32 k-points, bands at 1 k-point): 39 s on 32 vCPUs (AMD EPYC).", "HSE06 single point, 3 runs (cell with vacuum): from 39 s (36 atoms, 2 k-points) to 79 s (36 atoms, 4 k-points) on 16 vCPUs (AMD EPYC), summing to 3.2 min.", "Together these used 7.1 vCPU-hours.", "These runs were for 3 cuts of its faces together."]}}